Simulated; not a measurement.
{"formula": "Co3Rh", "space_group": "P6_3/mmc", "property": "orbital make-up of the electronic states", "method": {"name": "r²SCAN, with Löwdin's projections of the states", "program": "our DFT code", "known_error": "In our tests on 61 crystals, our DFT code and VASP agreed within 0.05 eV on a centre and 1 point on a share nine times in ten, but another choice of orbitals often changes a share by 10 to 60% of itself, and typically moves a centre by 0.1 eV, or by 0.3 for an early metal's d and 0.7 for a metal's p."}, "notes": ["Our DFT code projects the states on free atoms' orbitals, made orthogonal by Löwdin's method, and our own script averages over energy, so counts and shares are approximate.", "A shell's centre is the mean energy of the middle 80% of its filled states, over all its element's atoms, and its marks are the means around their 10% and 90% points. Its count includes its share of the bonds, so a formally empty shell has one too.", "Energies are from the Fermi level, and states are counted down to −12 eV. A shell may have gaps between its marks, so its centre is a mean and needn't be a level. Weight in a distant band can pull a mark far out, and the centre too.", "Densities of states are of both spins, and are converged to about 5%, except beside narrow peaks and in dips. Those at the Fermi level are averaged over about 0.1 eV, so beside a steep edge they take in its tail.", "The rest of the states lies in shells that aren't named, such as most elements' outer s, or in no orbital, as between the atoms. Most metals' empty p shells aren't projected on, so their neighbours' counts and shares take in part of that weight.", "The remaining notes are on the crystal's structure and ground state.", "r²SCAN puts the magnetic metals Cr, Fe and Co too low in energy beside many of their compounds, so one that has been made can seem unstable, most of all where that element is among its competing phases.", "r²SCAN can give a metal moments that are too large, or that the real one lacks, and can choose the wrong order."], "caution": "The crystal's structure or ground state is in some doubt; see the notes after the results.", "structure": {"cell": {"a": 5.128, "c": 4.087}, "sites": [["Co", "6h", 0.8391, 0.6782, 0.25], ["Rh", "2c", "1/3", "2/3", 0.25]], "relaxed_in": "r²SCAN", "starting_structure": "a calculated one from the Open Quantum Materials Database"}, "values": {"filled_shells": {"Co 3d": {"electrons_per_atom": 7.7, "centre_eV": -2.66, "lower_mark_eV": -4.9, "upper_mark_eV": -0.7}, "Rh 4d": {"electrons_per_atom": 8.4, "centre_eV": -3.05, "lower_mark_eV": -5.3, "upper_mark_eV": -0.9}}, "states_at_the_fermi_level_per_eV_per_atom": 0.71, "mean_states_per_eV_per_atom_in_ranges_from_the_fermi_level": {"−1.5 to 0 eV": 1.55, "−0.3 to 0 eV": 0.81, "0 to 0.3 eV": 0.75, "0 to 1.5 eV": 1.02}, "shares_at_the_fermi_level_percent": {"Co 3d": 72, "Rh 4d": 15, "the rest": 14}, "states_at_the_fermi_level_per_eV_per_atom_of_its_element": {"Co 3d": 0.68, "Rh 4d": 0.42}}, "ground_state": {"method": "r²SCAN", "program": "our DFT code", "energy_above_hull_meV_per_atom": 19, "magnetic_order": "ferromagnetic"}, "notes_on_the_results": {"notes": ["Within 1.5 eV of the Fermi level the density of states, per eV and atom and averaged over about 0.1 eV, is highest (2.08) at −1.15 eV. It stays above half of that from −1.98 to −0.38 eV, which reaches beyond those 1.5 eV. Within 1.5 eV of the Fermi level it is lowest (0.63) at +0.35 eV.", "The remaining notes are on the crystal's structure and ground state.", "The ground state leaves out spin–orbit coupling, which is strong on Rh, and can change or remove the moments, and with them the order and any gap."]}, "run_times": {"this_property": ["Our DFT code, r²SCAN single point with density of states (8 atoms, 576 k-points, 3,600-point k-mesh for the density of states, spin-polarised): 28 s on 16 vCPUs (AMD EPYC)."]}}